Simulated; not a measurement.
{"material": "amorphous Sb₃₆Ge₃₄Te₃₀", "nominal_atomic_percent": {"Ge": 34.0, "Sb": 36.0, "Te": 30.0}, "how_its_cells_were_made": "A learned potential (a NEP) cooled 6 melts of about 100 atoms (starting temperature 1200 K) at 0.7 K/ps, under 0.3 GPa, and another, PET-MAD, annealed them. VASP, in r²SCAN+rVV10 without spin, then relaxed each glass's atoms and volume at 0 K. The melts were cooled under a load, which was chosen to bring six trial glasses near their measured densities. So fast a quench leaves more disorder than a real glass has, and the composition may really crystallise or unmix.", "cell": "Number 3 of 6. One cell's values scatter about the glass's.", "atoms_in_the_cell": {"Ge": 34, "Sb": 36, "Te": 30}, "structure": {"method": "A learned potential's quench, last relaxed in r²SCAN+rVV10 by our DFT code.", "cubic_cell_side_angstrom": 14.592, "positions_angstrom": {"Ge": [[1.5, 11.43, 3.62], [2.93, 8.09, 12.99], [3.53, 12.16, 4.91], [2.39, 2.98, 13.98], [1.91, 7.26, 0.59], [12.8, 4.21, 5.56], [11.47, 14.08, 12.23], [5.25, 8.89, 13.55], [11.9, 5.64, 10.93], [4.38, 0.4, 2.12], [5.03, 4.23, 8.41], [0.53, 14.18, 1.42], [0.39, 3.28, 2.79], [5.2, 10.19, 9.52], [4.16, 6.23, 9.47], [3.51, 5.94, 11.83], [6.29, 4.25, 6.22], [7.75, 12.2, 12.02], [13.13, 7.98, 8.45], [11.8, 12.26, 1.5], [5.95, 7.86, 9.45], [5.86, 2.26, 2.86], [7.36, 7.14, 7.53], [14.34, 2.2, 10.27], [9.48, 5.05, 3.66], [6.39, 3.59, 10.33], [7.82, 10.82, 0.97], [0.59, 1.28, 14.22], [9.45, 2.26, 0.97], [8.59, 4.5, 1.43], [7.38, 10.93, 5.33], [3.08, 13.86, 6.67], [11.85, 2.28, 1.82], [10.33, 13.18, 14.27]], "Sb": [[13.33, 12.78, 10.8], [14.21, 7.94, 1.86], [0.6, 6.94, 9.87], [12.11, 2.07, 11.92], [2.78, 10.17, 8.26], [11.06, 11.6, 9.35], [5.94, 5.09, 12.53], [12.85, 14.29, 2.94], [0.88, 0.6, 5.89], [3.14, 2.38, 8.67], [11.28, 0.8, 7.77], [7.52, 13.65, 14.42], [13.84, 10.42, 0.44], [4.71, 1.58, 11.0], [12.66, 9.77, 5.01], [13.33, 9.48, 12.27], [11.75, 1.71, 5.09], [4.82, 10.16, 1.39], [5.18, 0.81, 7.28], [5.5, 13.72, 9.74], [7.98, 10.67, 9.55], [9.49, 5.36, 7.78], [0.79, 8.93, 4.29], [10.78, 12.77, 6.73], [14.21, 12.73, 5.01], [11.14, 8.9, 2.61], [1.43, 9.47, 11.13], [9.0, 7.65, 4.07], [13.87, 0.05, 8.63], [8.89, 3.2, 9.59], [13.27, 3.15, 14.26], [8.99, 3.31, 5.68], [5.06, 2.59, 13.78], [10.04, 4.1, 12.09], [1.81, 11.81, 0.96], [1.96, 1.01, 3.16]], "Te": [[12.9, 4.36, 8.85], [5.56, 13.26, 3.68], [2.3, 4.68, 1.42], [4.78, 10.07, 5.9], [4.35, 2.92, 4.92], [7.96, 13.06, 6.93], [13.52, 6.69, 12.84], [5.89, 6.74, 5.42], [8.27, 1.56, 13.3], [3.65, 7.86, 2.46], [9.74, 10.71, 13.4], [9.46, 13.91, 10.54], [6.01, 4.64, 1.73], [9.34, 6.37, 14.43], [9.66, 11.39, 2.98], [13.74, 10.46, 8.06], [0.85, 4.37, 5.14], [4.73, 11.02, 12.06], [7.79, 8.28, 11.26], [12.01, 4.9, 2.91], [8.83, 9.27, 7.0], [8.21, 1.03, 2.96], [12.27, 7.15, 6.02], [10.92, 7.84, 9.89], [7.54, 8.15, 1.53], [1.64, 4.13, 11.74], [2.73, 13.03, 9.19], [2.46, 7.16, 7.68], [1.1, 0.08, 11.99], [4.37, 13.98, 14.34]]}}, "density": {"method": "The volume that VASP's r²SCAN+rVV10 gave after the learned potential's quench.", "known_error": "It was about 4% under the measured density in 32 chalcogenide glasses and films.", "g_per_cm3": 5.71}, "thermal_conductivity": {"method": "Calculated by the harmonic theory of Allen and Feldman, in r²SCAN+rVV10 without spin, by our plane-wave PAW DFT code. That relaxed the cell's atoms again at its volume, to 0.003 eV/Å, and found its force constants by perturbation theory, at 300 eV and Γ. They were interpolated to 4×4×4 wavevectors. The long-ranged forces of the Born charges are left out in this cell, where the filled and empty levels at that k-point, which may be a defect's, lie within 0.5 eV, and the levels there are smeared by 0.05 eV. A mode's diffusivity sums its couplings to the others by the heat flux, and we gave that sum's delta function a Gaussian's standard deviation of 0.32 meV, which is four spacings of the lower half of the modes. The modes have Bose–Einstein statistics, and the structure is frozen at every temperature. Anharmonicity, the long free paths of sound waves, any electrons' heat and a film's interfaces are left out.", "known_error": "It usually reads low, and it failed its check on changes. For about 35 chalcogenide glasses and films at room temperature, it gave a median of about 0.75 of the measured value, and 0.6 to 1.15 for eight in ten. Most bulk selenides read about 0.7, as did Ge₂Sb₂Te₅, the best-measured film, while one laboratory's films and two Te-rich glasses mostly read high. It followed the changes among bulk Ge–Ga–Se glasses, but among like tellurides it did worse than assuming none. Other temperatures are unchecked, and many such glasses soften or crystallise below 600 K.", "at_300_k_w_per_m_k": 0.159, "along_x_y_and_z_at_300_k_w_per_m_k": [0.158, 0.168, 0.15], "by_temperature_w_per_m_k": {"100 K": 0.149, "150 K": 0.155, "200 K": 0.157, "250 K": 0.158, "300 K": 0.159, "400 K": 0.159, "500 K": 0.16, "600 K": 0.16}}, "run_times": ["r²SCAN+rVV10 relaxation, perturbation theory and Allen–Feldman sums in our DFT code (100 atoms): 1,135 s on 16 vCPUs (AMD EPYC)."]}